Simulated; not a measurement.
{"formula": "Fe3Ta2S8", "space_group": "Pbam", "property": "electric field gradients and quadrupole couplings", "method": {"name": "r²SCAN", "program": "dft", "known_error": "In our tests on 74 crystals, none a known magnet or with a U, 83 quadrupole couplings lay typically 10% from the measured ones, but small ones can be far off, and in four salts with nearly degenerate d orbitals Fe's Mössbauer splittings were mostly 1.6 to 3 times too large."}, "notes": ["The gradients are for atoms at rest. Vzz is the tensor's principal value of largest size. A coupling is the size of eQVzz/h, for the isotope's tabulated quadrupole moment Q (Stone, IAEA, INDC(NDS)-0833, 2021). A site's number counts its element's sites in the structure's order.", "Spin–orbit coupling is left out, which can move the gradients at and beside Ta. In our tests it moved some heavy elements' by next to nothing, and Bi's in Bi₂Se₃ by over half.", "The gradients are those of the magnetic state, whose order, uneven filling of the orbitals or slight distortion can give a site a gradient or an asymmetry that the structure's symmetry forbids. Where it makes a site's atoms differ, the largest is given. An NQR line leaves out the hyperfine field of that order, which would split it.", "The remaining notes are on the crystal's structure and ground state.", "Without a U, r²SCAN can turn an insulating sulfide or selenide with moments into a metal, as r²SCAN did GaV₄S₈ in our tests, though most such metals had no gap in HSE06 either.", "r²SCAN can give a metal moments that are too large, or that the real one lacks, and can choose the wrong order."], "caution": "Some of these results are doubtful; see the notes after them.", "values": {"sites": {"Fe1": {"Vzz_1e21_V_per_m2": 9.62, "asymmetry": 0.83}, "Fe2": {"Vzz_1e21_V_per_m2": 4.61, "asymmetry": 0.78}, "Ta": {"Vzz_1e21_V_per_m2": -13.3, "asymmetry": 0.47, "isotope": "181Ta", "quadrupole_coupling_size_MHz": 1019, "highest_NQR_line_MHz": 213}, "S1": {"Vzz_1e21_V_per_m2": 2.21, "asymmetry": 0.94, "Vzz_axis": "towards a neighbouring Fe", "isotope": "33S", "quadrupole_coupling_size_MHz": 3.71, "highest_NQR_line_MHz": 2.11}, "S2": {"Vzz_1e21_V_per_m2": 4.23, "asymmetry": 0.87, "Vzz_axis": "at 30° to its shortest bond (to Fe)", "isotope": "33S", "quadrupole_coupling_size_MHz": 7.09, "highest_NQR_line_MHz": 3.97}, "S3": {"Vzz_1e21_V_per_m2": 4.92, "asymmetry": 0.64, "Vzz_axis": "along c", "isotope": "33S", "quadrupole_coupling_size_MHz": 8.25, "highest_NQR_line_MHz": 4.4}, "S4": {"Vzz_1e21_V_per_m2": 4.89, "asymmetry": 0.96, "Vzz_axis": "along c", "isotope": "33S", "quadrupole_coupling_size_MHz": 8.21, "highest_NQR_line_MHz": 4.69}}}, "structure": {"cell": {"a": 10.515, "b": 14.547, "c": 3.281}, "sites": [["Fe", "2a", 0, 0, 0], ["Fe", "4g", 0.1422, 0.2718, 0], ["Ta", "4h", 0.1927, 0.8756, 0.5], ["S", "4g", 0.0192, 0.846, 0], ["S", "4g", 0.2137, 1.001, 0], ["S", "4h", 0.0744, 0.3684, 0.5], ["S", "4h", 0.2328, 0.711, 0.5]], "relaxed_in": "r²SCAN", "starting_structure": "a guess, made by putting other elements into another crystal's structure, and relaxing or resizing it with learned potentials"}, "ground_state": {"method": "r²SCAN", "program": "dft", "energy_above_hull_meV_per_atom": 56, "magnetic_order": "ferromagnetic"}, "notes_on_the_results": {"notes": ["By Löwdin's projections, S2's p orbital along the axis of Vzz holds 1.44 electrons, and the two across it 1.53 each on average; S3's p orbital along the axis of Vzz holds 1.42 electrons, and the two across it 1.53 each on average; S4's p orbital along the axis of Vzz holds 1.43 electrons, and the two across it 1.53 each on average. These counts move charge from anions to cations, so they compare only between sites with like neighbours, and to about 0.03 electron. In our tests an imbalance of under 0.2 electron followed the gradient poorly.", "At Fe1, Fe2 and Ta, a coarser mesh of k-points may change the gradient by up to a quarter, or by 0.04 × 10²¹ V/m² where it is small.", "Where the asymmetry is near 1, Vzz's sign and axis say little."]}, "run_times": {"this_property": ["r²SCAN single point with electric field gradients, 2 runs (26 atoms, spin-polarised): 42 s (108 k-points) and 87 s (216 k-points) on 16 vCPUs (AMD EPYC).", "r²SCAN single point (26 atoms, 192 k-points, spin-polarised): 99 s on 16 vCPUs (AMD EPYC).", "Together these used 61 vCPU-minutes."]}}